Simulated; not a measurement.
{"formula": "AuGaSn", "space_group": "P4/nmm", "property": "band gap", "method": {"name": "HSE06, without phonons or spin–orbit coupling", "program": "our DFT code", "known_error": "In our tests HSE06 closed several narrow gaps, of up to 0.3 eV, and an optical one of 0.75 eV. A zero can also be false where the real crystal has a lower symmetry."}, "notes": ["The remaining notes are on the crystal's structure and ground state.", "r²SCAN puts grey tin, the reference for Sn, about 0.1 eV per atom too far below white tin, the metal (against the real difference in Mehl et al., arXiv:2010.07168). So a metal's formation energy can be about 0.1 eV too high for each Sn atom, as our fit to measured intermetallics also finds, with a wide scatter. That changes its energy above the hull only where elemental Sn is a competing phase."], "values": {"band_gap_eV": 0.0, "band_gap_with_spin_orbit_eV": null}, "structure": {"origin_choice": 2, "cell": {"a": 4.563, "c": 6.343}, "sites": [["Au", "2c", 0.25, 0.25, 0.2164], ["Ga", "2a", 0.75, 0.25, 0], ["Sn", "2b", 0.75, 0.25, 0.5]], "relaxed_in": "r²SCAN", "starting_structure": "a calculated one from the Alexandria database"}, "ground_state": {"method": "r²SCAN", "program": "our DFT code", "energy_above_hull_meV_per_atom": 51, "band_gap_eV": 0.0, "band_gap_with_spin_orbit_eV": 0.0, "magnetic_order": "none"}, "repeats": [{"of": "relaxation and ground state", "report": ["Where the record gives no value, any figure that this repeat has for it isn't a value either.", "VASP relaxed AuGaSn again in r²SCAN, from our DFT code's structure but with its own starting spins, with VASP's own PAW files and energies of the elements. Our DFT code's values are in brackets.", "It has space group P4/nmm, with a = 4.543 Å (4.563 Å), c = 6.418 Å (6.343 Å).", "Formation energy: −0.118 eV per atom (−0.113).", "Volume: 22.08 Å³ per atom (22.01).", "Gap in HSE06: 0.00 eV (0.00).", "Gap in r²SCAN: 0.00 eV (0.00)."], "run_times": {"this_calculation": ["The learned potential PET-OMat, finite-difference Hessian to precondition DFT's relaxation, 2 runs (6 atoms): 5 s each on 4 vCPUs (AMD EPYC).", "Our DFT code, HSE06 single point with band energies (6 atoms, 32 k-points, bands at 3 k-points): 12 s on 16 vCPUs (Intel Xeon)."]}}], "notes_on_the_results": {"notes": ["HSE06 with spin–orbit coupling wasn't run, since so plain a metal would have no gap with it either."]}, "run_times": {"this_property": ["Our DFT code, HSE06 single point with band energies (6 atoms, 108 k-points, bands at 6 k-points): 12 s on 16 vCPUs (Intel Xeon)."]}}